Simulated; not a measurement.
{"formula": "CaYON", "space_group": "P4/mmm", "property": "Bader charges", "method": {"name": "r²SCAN, with Bader's analysis of the density", "program": "our DFT code", "known_error": "In our tests on over 100 crystals, our DFT code's and VASP's mean charges of an element differed by 0.01 e in the median, and by about 0.3 e at most, in perchlorates, where our DFT code's match a calculation with all the electrons."}, "notes": ["A Bader charge is not an oxidation state: in a salt it's usually smaller, and in an alloy it also counts how the atoms share the space.", "Our own script averages the atoms' charges, and gives any maximum of the density on a bond between two like atoms of a non-metal or metalloid to those atoms.", "The remaining notes are on the crystal's structure and ground state.", "The gap in r²SCAN is typically 20 to 30% too narrow, by our tests."], "structure": {"cell": {"a": 3.424, "c": 4.867}, "sites": [["Ca", "1a", 0, 0, 0], ["Y", "1d", 0.5, 0.5, 0.5], ["O", "1c", 0.5, 0.5, 0], ["N", "1b", 0, 0, 0.5]], "relaxed_in": "r²SCAN", "starting_structure": "a calculated one from the Open Quantum Materials Database"}, "values": {"mean_charges_e": {"Ca": 1.48, "Y": 2.01, "O": -1.52, "N": -1.98}, "mean_basin_volumes_Å3": {"Ca": 11.5, "Y": 13.2, "O": 15.2, "N": 17.2}}, "ground_state": {"method": "r²SCAN", "program": "our DFT code", "energy_above_hull_meV_per_atom": 51, "magnetic_order": "none"}, "run_times": {"this_property": ["Our DFT code, r²SCAN single point with Bader charges (4 atoms, 640 k-points): 4 s on 4 vCPUs (AMD EPYC)."]}}